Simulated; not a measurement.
{"formula": "PbTe", "space_group": "Cm", "property": "refractive index and optical absorption", "method": {"name": "r²SCAN+rVV10 by independent particles, moved to HSE06's gap, without excitons, local fields, phonons or spin–orbit coupling", "program": "dft", "known_error": "In our test on PbTe, whose gap spin–orbit coupling nearly closes, this method falsely made it a solar cell of 28% efficiency."}, "notes": ["If p, d or f levels of Pb and Te form a band edge, spin–orbit coupling mixes them, which can brighten a weak or forbidden transition, though not one that parity forbids, and can shrink the spread between polarisations.", "The onsets share the error of HSE06's gap. In our tests on 56 compounds of Tl, Pb or Bi, HSE06 without spin–orbit coupling missed the measured gap by 0.5 eV on average, and was usually too wide.", "Coordinates of k are in the reciprocal axes of the conventional cell.", "The remaining notes are on the crystal's structure and ground state.", "The ground state's two gaps alone don't show whether spin–orbit coupling has inverted the bands.", "Without spin–orbit coupling, the gap in r²SCAN+rVV10 of a compound of Pb, Bi or Po can be far wider than the real one, as it is in PbTe and Bi₂Te₃.", "With spin–orbit coupling a gap in r²SCAN+rVV10 is usually too narrow, unless the bands are inverted, so it needn't be nearer the real one than the gap without."], "caution": "Some of these results are doubtful; see the notes after them.", "structure": {"cell": {"a": 12.404, "b": 4.483, "c": 8.484, "beta": 116.44}, "sites": [["Pb", "2a", 0, 0, 0], ["Pb", "2a", 0.147, 0, 0.6506], ["Pb", "2a", 0.329, 0, 0.2891], ["Te", "2a", 0.4088, 0, 0.7229], ["Te", "2a", 0.5953, 0, 0.3709], ["Te", "2a", 0.7612, 0, 0.0103]], "relaxed_in": "r²SCAN+rVV10", "starting_structure": "a calculated one from the Alexandria database"}, "values": {"refractive_index_at_long_wavelengths": 3.86, "electronic_permittivity": 14.9, "refractive_index_at_589_nm": 5.66, "refractive_index_at_589_nm_by_polarisation": {"at 10° from a": 5.49, "along b": 5.61, "nearly perpendicular to the ab plane": 5.9}, "birefringence_at_long_wavelengths": 0.364, "birefringence_at_589_nm": 0.414, "abbe_number": null, "onset_of_direct_absorption_at_1_per_μm_eV": 1.47, "onset_above_band_gap_eV": 0.42, "onset_of_direct_absorption_at_10_per_μm_eV": 1.9, "direct_absorption_at_589_nm_per_μm": 21, "efficiency_of_an_ideal_solar_cell_0.5_μm_thick_by_direct_absorption_percent": 22.8}, "measured": ["Measured on PbTe (Fm-3m): electronic permittivity 33 (approximate value).", "Measured on PbTe (NaCl type, Fm-3m): electronic permittivity 32.8 (300 K).", "Measured on PbTe (Fm-3m): electronic permittivity 32.8.", "Measured on PbTe (Fm-3m): refractive index 5.48 (at 18520 nm).", "Measured on PbTe (rock-salt, Fm-3m): refractive index 5.65 (near infrared).", "Measured on PbTe (Fm-3m): refractive index 5.73 (extrapolated to infinite wavelength).", "Measured on PbTe (rock salt, Fm-3m): refractive index 5.7 (300 K).", "Measured on PbTe (Fm-3m): refractive index 5.5 (infrared)."], "ground_state": {"method": "r²SCAN+rVV10", "program": "dft", "energy_above_hull_meV_per_atom": 85, "magnetic_order": "none"}, "notes_on_the_results": {"notes": ["Spin–orbit coupling takes much of HSE06's least direct gap, so this spectrum, which lacks it, may be far from the real one.", "Every transition is moved up by 0.16 eV, which makes the least direct gap 1.25 eV, as in HSE06. The band gap in HSE06 is 1.06 eV, and without phonons nothing is absorbed between the two.", "The transition across r²SCAN+rVV10's least direct gap, at a point near k = (1, 0.09, −0.5), is weak: its Kane energy 2|p|²/m is 0.85 eV, as a mean over polarisations. The first transition at that point whose mean Kane energy is 1 eV or more lies 0.91 eV higher.", "Some polarisation reaches 1 per μm at 1.26 eV, and at 1.62 eV all of them do, a spread of 0.36 eV. The first polarisation lies nearly perpendicular to the ab plane and the last along b, 90° apart.", "Up to 8 eV, the mean ε₂, smoothed by 0.1 eV, has a peak of 30 at 2.8 eV.", "Light of 589 nm lies above the direct gap, so the index there is the real part of a complex one, which we haven't tested and which can change fast with the wavelength. The mean index rises by 0.1299 from 656 to 486 nm, for an Abbe number of 36.0, which doesn't count, since the crystal absorbs at or near those wavelengths.", "Sunlight (AM1.5G) offers 45.4 mA/cm² above the band gap of 1.06 eV, of which a film 500 nm thick on a mirror, with no reflection at its front, absorbs 32.7 by direct transitions. With only the radiative loss of a perfect absorber with that gap, a film's efficiency would be 22.8%.", "Spin–orbit coupling, which is left out, narrows the least direct gap by 0.54 eV, and may move the onsets by as much. A solar cell's efficiency could be far from this one.", "The remaining notes are on the crystal's structure and ground state.", "The crystal lies 85 meV per atom above another structure of this formula, a measured one (COD 9011358) in space group Fm-3m."]}, "run_times": {"this_property": ["HSE06 single point with band energies (6 atoms, 72 k-points, bands at 12 k-points): 27 s on 16 vCPUs (Intel Xeon).", "r²SCAN+rVV10 single point with independent-particle optics (6 atoms, 189 k-points, 82 bands, k·p interpolation between the k-points): 65 s on 4 vCPUs (Intel Xeon).", "r²SCAN+rVV10 single point with independent-particle optics (6 atoms, 189 k-points, 1 k-point for the optics, 11 empty bands): 92 s on 4 vCPUs (Intel Xeon).", "Together these used 18 vCPU-minutes."]}}